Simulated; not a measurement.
{"formula": "BaCa5", "space_group": "Cmmm", "property": "electric field gradients and quadrupole couplings", "method": {"name": "r²SCAN", "program": "dft", "known_error": "In our tests on 74 crystals, 83 quadrupole couplings of various elements lay typically 10% from the measured ones, and within 25% four times in five, though small ones can be far off."}, "notes": ["The gradients are for atoms at rest. Vzz is the tensor's principal value of largest size. A coupling is the size of eQVzz/h, for the isotope's tabulated quadrupole moment Q (Stone, IAEA, INDC(NDS)-0833, 2021). A site's number counts its element's sites in the structure's order."], "caution": "Some of these results are doubtful; see the notes after them.", "values": {"sites": {"Ba": {"Vzz_1e21_V_per_m2": 0.64, "asymmetry": 0.7, "Vzz_axis": "along b", "isotope": "137Ba", "quadrupole_coupling_size_MHz": 3.64, "highest_NQR_line_MHz": 1.96}, "Ca1": {"Vzz_1e21_V_per_m2": -1.07, "asymmetry": 0.16, "isotope": "43Ca", "quadrupole_coupling_size_MHz": 1.05, "highest_NQR_line_MHz": 0.225}, "Ca2": {"Vzz_1e21_V_per_m2": -0.21, "asymmetry": 0.96, "isotope": "43Ca", "quadrupole_coupling_size_MHz": 0.204, "highest_NQR_line_MHz": 0.039}, "Ca3": {"Vzz_1e21_V_per_m2": 0.44, "asymmetry": 0.58, "isotope": "43Ca", "quadrupole_coupling_size_MHz": 0.431, "highest_NQR_line_MHz": 0.089}}}, "structure": {"cell": {"a": 5.711, "b": 16.974, "c": 5.778}, "sites": [["Ba", "2a", 0, 0, 0], ["Ca", "2c", 0.5, 0, 0.5], ["Ca", "4i", 0, 0.3275, 0], ["Ca", "4j", 0, 0.1712, 0.5]], "relaxed_in": "r²SCAN", "starting_structure": "a calculated one from the Alexandria database"}, "ground_state": {"method": "r²SCAN", "program": "dft", "energy_above_hull_meV_per_atom": 32, "magnetic_order": "none"}, "notes_on_the_results": {"notes": ["At Ba, a coarser mesh of k-points changes the gradient by 6%.", "At Ca1, Ca2 and Ca3, a coarser mesh of k-points may change the gradient by up to a quarter, or by 0.04 × 10²¹ V/m² where it is small.", "Where the asymmetry is near 1, Vzz's sign and axis say little.", "The remaining notes are on the crystal's structure and ground state.", "The crystal lies 32 meV per atom above another structure of this formula, one from Alexandria in space group P-62m."]}, "run_times": {"this_property": ["r²SCAN single point with electric field gradients, 2 runs (6 atoms): 9 s (672 k-points) and 19 s (1,536 k-points) on 16 vCPUs (Intel Xeon)."]}}